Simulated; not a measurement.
{"formula": "Ca3ScHf2As6", "space_group": "C2/m", "property": "Bader charges", "method": {"name": "r²SCAN, with Bader's analysis of the density", "program": "our DFT code", "known_error": "In our tests on over 100 crystals, our DFT code's and VASP's mean charges of an element differed by 0.01 e in the median, and by about 0.3 e at most, in perchlorates, where our DFT code's match a calculation with all the electrons."}, "notes": ["A Bader charge is not an oxidation state: in a salt it's usually smaller, and in an alloy it also counts how the atoms share the space.", "Our own script averages the atoms' charges, and gives any maximum of the density on a bond between two like atoms of a non-metal or metalloid to those atoms.", "Electrons between the atoms, as in an electride, count as an atom's unless the density has a maximum there.", "The values leave out spin–orbit coupling."], "values": {"mean_charges_e": {"Ca": 1.42, "Sc": 1.68, "Hf": 1.89, "As": -1.62}, "mean_basin_volumes_Å3": {"Ca": 13.7, "Sc": 11.3, "Hf": 14.3, "As": 32.4}}, "structure": {"cell": {"a": 6.841, "b": 11.868, "c": 7.155, "beta": 108.63}, "sites": [["Ca", "2a", 0, 0, 0], ["Ca", "4g", 0, 0.3345, 0], ["Sc", "2d", 0, 0.5, 0.5], ["Hf", "4h", 0, 0.167, 0.5], ["As", "4i", 0.2373, 0, 0.7231], ["As", "8j", 0.2431, 0.3315, 0.7235]], "relaxed_in": "r²SCAN", "starting_structure": "a calculated one from the Alexandria database"}, "ground_state": {"method": "r²SCAN", "program": "our DFT code", "energy_above_hull_meV_per_atom": 15, "magnetic_order": "none"}, "run_times": {"this_property": ["Our DFT code, r²SCAN single point with Bader charges (12 atoms, 360 k-points): 35 s on 16 vCPUs (AMD EPYC)."]}}